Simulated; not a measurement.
{"formula": "Cs3Rb2ReO6", "space_group": "C2/m", "property": "Bader charges", "method": {"name": "r²SCAN, with Bader's analysis of the density", "program": "our DFT code", "known_error": "In our tests on over 100 crystals, our DFT code's and VASP's mean charges of an element differed by 0.01 e in the median, and by about 0.3 e at most, in perchlorates, where our DFT code's match a calculation with all the electrons."}, "notes": ["A Bader charge is not an oxidation state: in a salt it's usually smaller, and in an alloy it also counts how the atoms share the space.", "Our own script averages the atoms' charges, and gives any maximum of the density on a bond between two like atoms of a non-metal or metalloid to those atoms.", "The values leave out spin–orbit coupling.", "The remaining notes are on the crystal's structure and ground state.", "The gap in r²SCAN is typically 20 to 30% too narrow, by our tests."], "values": {"mean_charges_e": {"Cs": 0.83, "Rb": 0.84, "Re": 3.07, "O": -1.21}, "mean_basin_volumes_Å3": {"Cs": 32.4, "Rb": 24.5, "Re": 8.9, "O": 15.2}}, "structure": {"cell": {"a": 6.706, "b": 11.617, "c": 6.676, "beta": 108.83}, "sites": [["Cs", "2a", 0, 0, 0], ["Cs", "4g", 0, 0.3321, 0], ["Rb", "4h", 0, 0.1667, 0.5], ["Re", "2d", 0, 0.5, 0.5], ["O", "4i", 0.3284, 0, 0.6792], ["O", "8j", 0.1734, 0.3846, 0.671]], "relaxed_in": "r²SCAN", "starting_structure": "a calculated one from the Open Quantum Materials Database"}, "ground_state": {"method": "r²SCAN", "program": "our DFT code", "energy_above_hull_meV_per_atom": 0, "magnetic_order": "none"}, "run_times": {"this_property": ["Our DFT code, r²SCAN single point with Bader charges (12 atoms, 180 k-points): 36 s on 4 vCPUs (Intel Xeon)."]}}